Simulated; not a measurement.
{"formula": "MoRh6In", "space_group": "P4/mmm", "property": "electric field gradients and quadrupole couplings", "method": {"name": "r²SCAN", "program": "dft", "known_error": "In our tests on 74 crystals, 83 quadrupole couplings of various elements lay typically 10% from the measured ones, and within 25% four times in five, though small ones can be far off."}, "notes": ["The gradients are for atoms at rest. Vzz is the tensor's principal value of largest size. A coupling is the size of eQVzz/h, for the isotope's tabulated quadrupole moment Q (Stone, IAEA, INDC(NDS)-0833, 2021). A site's number counts its element's sites in the structure's order.", "Spin–orbit coupling is left out, which can move the gradients at and beside In. In our tests it moved some heavy elements' by next to nothing, and Bi's in Bi₂Se₃ by over half."], "caution": "Some of these results are doubtful; see the notes after them.", "values": {"sites": {"Mo": {"Vzz_1e21_V_per_m2": 0.37, "asymmetry": 0.0, "isotope": "95Mo", "quadrupole_coupling_size_MHz": 0.199, "highest_NQR_line_MHz": 0.06}, "Rh1": {"Vzz_1e21_V_per_m2": -4.03, "asymmetry": 0.0}, "Rh2": {"Vzz_1e21_V_per_m2": -1.29, "asymmetry": 0.0}, "Rh3": {"Vzz_1e21_V_per_m2": -2.97, "asymmetry": 0.5}, "In": {"Vzz_1e21_V_per_m2": 3.46, "asymmetry": 0.0, "Vzz_axis": "along c", "isotope": "115In", "quadrupole_coupling_size_MHz": 64.5, "highest_NQR_line_MHz": 10.8}}}, "structure": {"cell": {"a": 3.87, "c": 7.779}, "sites": [["Mo", "1a", 0, 0, 0], ["Rh", "1c", 0.5, 0.5, 0], ["Rh", "1d", 0.5, 0.5, 0.5], ["Rh", "4i", 0, 0.5, 0.2362], ["In", "1b", 0, 0, 0.5]], "relaxed_in": "r²SCAN", "starting_structure": "a guess, made by putting other elements into another crystal's structure, and relaxing or resizing it with learned potentials"}, "ground_state": {"method": "r²SCAN", "program": "dft", "energy_above_hull_meV_per_atom": 0, "magnetic_order": "none"}, "notes_on_the_results": {"notes": ["By Löwdin's projections, In's p orbital along the axis of Vzz holds 0.76 electrons, and the two across it 0.74 each on average. These counts move charge from anions to cations, so they compare only between sites with like neighbours, and to about 0.03 electron. In our tests an imbalance of under 0.2 electron followed the gradient poorly.", "At Mo, Rh1, Rh2 and Rh3, a coarser mesh of k-points may change the gradient by up to a quarter, or by 0.04 × 10²¹ V/m² where it is small."]}, "run_times": {"this_property": ["r²SCAN single point with electric field gradients (8 atoms, 3,388 k-points): 15 s on 16 vCPUs (AMD EPYC).", "r²SCAN single point with electric field gradients (8 atoms, 1,568 k-points): 25 s on 4 vCPUs (AMD EPYC).", "r²SCAN single point (8 atoms, 810 k-points): 22 s on 4 vCPUs (AMD EPYC).", "Together these used 7.1 vCPU-minutes."]}}